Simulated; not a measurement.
{"formula": "Ti3Ir2Au", "space_group": "P4/mmm", "property": "orbital make-up of the electronic states", "method": {"name": "r²SCAN, with Löwdin's projections of the states", "program": "our DFT code", "known_error": "In our tests on 61 crystals, our DFT code and VASP agreed within 0.05 eV on a centre and 1 point on a share nine times in ten, but another choice of orbitals often changes a share by 10 to 60% of itself, and typically moves a centre by 0.1 eV, or by 0.3 for an early metal's d and 0.7 for a metal's p."}, "notes": ["Our DFT code projects the states on free atoms' orbitals, made orthogonal by Löwdin's method, and our own script averages over energy, so counts and shares are approximate.", "A shell's centre is the mean energy of the middle 80% of its filled states, over all its element's atoms, and its marks are the means around their 10% and 90% points. Its count includes its share of the bonds, so a formally empty shell has one too.", "Energies are from the Fermi level, and states are counted down to −12 eV, or −17 for Ti 3d. A shell may have gaps between its marks, so its centre is a mean and needn't be a level. Weight in a distant band can pull a mark far out, and the centre too.", "Densities of states are of both spins, and are converged to about 5%, except beside narrow peaks and in dips. Those at the Fermi level are averaged over about 0.1 eV, so beside a steep edge they take in its tail.", "The rest of the states lies in shells that aren't named, such as most elements' outer s, or in no orbital, as between the atoms. Most metals' empty p shells aren't projected on, so their neighbours' counts and shares take in part of that weight.", "These states are calculated without spin–orbit coupling, which would split Au 5d and Ir 5d.", "The remaining notes are on the crystal's structure and ground state.", "r²SCAN can give a metal moments that are too large, or that the real one lacks, and can choose the wrong order."], "structure": {"cell": {"a": 2.935, "c": 10.865}, "sites": [["Ti", "1a", 0, 0, 0], ["Ti", "2g", 0, 0, 0.316], ["Ir", "2h", 0.5, 0.5, 0.1515], ["Au", "1d", 0.5, 0.5, 0.5]], "relaxed_in": "r²SCAN", "starting_structure": "a calculated one from the Alexandria database"}, "values": {"filled_shells": {"Ti 3d": {"electrons_per_atom": 2.8, "centre_eV": -2.49, "lower_mark_eV": -5.6, "upper_mark_eV": -0.3}, "Ir 5d": {"electrons_per_atom": 7.9, "centre_eV": -3.75, "lower_mark_eV": -5.5, "upper_mark_eV": -2.0}, "Au 5d": {"electrons_per_atom": 9.6, "centre_eV": -5.28, "lower_mark_eV": -6.4, "upper_mark_eV": -3.6}}, "states_at_the_fermi_level_per_eV_per_atom": 0.72, "mean_states_per_eV_per_atom_in_ranges_from_the_fermi_level": {"−1.5 to 0 eV": 0.6, "−0.3 to 0 eV": 0.68, "0 to 0.3 eV": 0.73, "0 to 1.5 eV": 1.19}, "shares_at_the_fermi_level_percent": {"Ti 3d": 67, "Ir 5d": 14, "Au 5d": 2, "the rest": 17}, "states_at_the_fermi_level_per_eV_per_atom_of_its_element": {"Ti 3d": 0.97, "Ir 5d": 0.29, "Au 5d": 0.11}}, "ground_state": {"method": "r²SCAN", "program": "our DFT code", "energy_above_hull_meV_per_atom": 24, "magnetic_order": "ferromagnetic"}, "notes_on_the_results": {"notes": ["Within 1.5 eV of the Fermi level the density of states, per eV and atom and averaged over about 0.1 eV, is highest (1.65) at +1.05 eV. Within 1.5 eV of the Fermi level it is lowest (0.52) at −1.20 eV."]}, "run_times": {"this_property": ["Our DFT code, r²SCAN single point with density of states (6 atoms, 576 k-points, 2,904-point k-mesh for the density of states, spin-polarised): 28 s on 16 vCPUs (AMD EPYC)."]}}